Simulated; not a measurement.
{"formula": "Y2Pd3Si2", "space_group": "C2/m", "property": "relaxed structure and formation energy", "method": {"name": "r²SCAN", "program": "dft", "known_error": "On alloys and other crystals with few anions or none in our tests, it missed measured formation enthalpies by 0.05 eV per atom and volumes by 1.5% on average. Its competing phases and elements may have used any of our builds. Put on one zero, their energies agreed within 0.13 meV per atom in nine of ten, but about one magnetic run in fifty ended in another state."}, "notes": ["A learned potential took the relaxation's first steps, and DFT finished it. No distortion of lower symmetry was looked for, except any that an order of spins or orbitals brings, so the crystal may be unstable against one.", "The hull is built from a list of measured and predicted phases of these elements, in the same method. Most of those were relaxed by a learned potential and then loosely by DFT, which in a few left the potential's cell as it was.", "In our tests the cohesive energies of 22 transition metals missed by 0.4 eV per atom on average, and a compound carries its elements' errors in proportion.", "The states at the Fermi level are averaged over about 0.1 eV.", "A label such as Pd1 counts that element's sites, in the structure's order.", "The formation energy is relative to hcp Y (ferromagnetic in r²SCAN, unlike the real metal; the moments lower that metal by about 40 meV per Y atom), fcc Pd (ferromagnetic in r²SCAN, unlike the real metal; the moments lower that metal by about 10 meV per Pd atom) and diamond Si.", "Our list of phases has no other structure of this formula, so none was compared."], "structure": {"cell": {"a": 10.268, "b": 3.89, "c": 6.963, "beta": 114.51}, "sites": [["Y", "4i", 0.3667, 0, 0.2318], ["Pd", "2a", 0, 0, 0], ["Pd", "4i", 0.13, 0, 0.435], ["Si", "4i", 0.3493, 0, 0.7805]], "relaxed_in": "r²SCAN", "before_relaxation": {"source": "a calculated one from the Alexandria database", "space_group": "C2/m", "cell": {"a": 10.319, "b": 3.891, "c": 7.039, "beta": 114.72}, "sites": [["Y", "4i", 0.3663, 0, 0.2292], ["Pd", "2a", 0, 0, 0], ["Pd", "4i", 0.1283, 0, 0.4354], ["Si", "4i", 0.3483, 0, 0.7804]]}}, "values": {"formation_energy_eV_per_atom": -0.948, "energy_above_hull_meV_per_atom": 77, "cohesive_energy_eV_per_atom": 5.22, "band_gap_eV": 0.0, "states_at_fermi_level_per_eV_per_atom": 0.49, "unenhanced_sommerfeld_coefficient_mJ_per_K2_per_mol_of_atoms": 1.16, "density_g_per_cm3": 7.26, "volume_Å3_per_atom": 18.08, "magnetic_order": "none", "dimensions_of_bonding": 3, "is_polar": false, "nearest_neighbours_Å": {"Pd–Si": 2.52, "Y–Si": 2.92}, "neighbours": {"Y": "4 Si (2 at 2.92, 1 at 2.95 and 1 at 3.07 Å), 8 Pd at 3.02 to 3.43 Å and 3 Y (1 at 3.60 and 2 at 3.68 Å)", "Pd1": "4 Si at 2.56 Å, 2 Pd at 2.76 Å and 6 Y (4 at 3.18 and 2 at 3.43 Å)", "Pd2": "3 Si at 2.52 Å, 4 Pd (1 at 2.76, 2 at 2.97 and 1 at 3.15 Å) and 5 Y (2 at 3.02, 2 at 3.15 and 1 at 3.28 Å)", "Si": "5 Pd (3 at 2.52 and 2 at 2.56 Å) and 4 Y (2 at 2.92, 1 at 2.95 and 1 at 3.07 Å)"}, "shortest_distances_of_other_pairs_Å": {"Si–Si": 3.33}, "lowest_mixture_of_other_formulas": [{"formula": "YPd2Si", "space_group": "Pnma", "share_of_atoms": 0.571, "formation_energy_eV_per_atom": -1.005, "structure_is_from": "the Materials Project"}, {"formula": "YPdSi", "space_group": "Pmmn", "share_of_atoms": 0.429, "formation_energy_eV_per_atom": -1.052, "structure_is_from": "the Materials Project"}], "energy_above_that_mixture_meV_per_atom": 77}, "notes_on_the_results": {"notes": ["No lower state came from starting with parallel or opposed spins."]}, "run_times": {"relaxation_and_ground_state": ["The learned potential PET-MAD, first guess at the structure, which DFT may not use (7 atoms): 9 s on 4 vCPUs (AMD EPYC).", "r²SCAN single point, 7 runs (7 atoms): from 10 s (72 k-points, spin-polarised) to 27 s (288 k-points, spin-polarised, light settings) on 4 vCPUs, summing to 1.9 min.", "r²SCAN single point, 5 runs: from 9 s (7 atoms, 756 k-points) to 26 s (14 atoms, 144 k-points, spin-polarised, light settings) on 16 vCPUs, summing to 77 s.", "r²SCAN relaxation (7 atoms, 300 k-points, 6 steps): 10 s on 16 vCPUs (AMD EPYC).", "r²SCAN single point with band energies (7 atoms, 392 k-points, bands at 482 k-points): 10 s on 16 vCPUs (AMD EPYC).", "Together these used 34 vCPU-minutes."]}}